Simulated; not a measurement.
{"material": "amorphous SiO₂/largely crystalline HfO₂ with an oxide layer of 75% W and 25% Sr", "family": "dipole layers between amorphous silica and largely crystalline hafnia", "design": {"dopant": "W", "codopant": "Sr", "share": 25}, "added_cations_1e14_per_cm2": {"Sr": 1.81, "W": 5.44}, "method": "Learned potentials made this structure. NEP89 quenched the two films, and PET-MAD relaxed them, and then, with every mass set to 25 u, melted the middle of the stack at 5000 K, held it at 3200 K for 4.5 ps, cooled it to 1400 K in 9 ps and then to 100 K, and relaxed it. r²SCAN at 500 eV (PAW, Γ point, dipole correction) then relaxed it for up to 12 steps, towards 0.12 eV/Å. Atoms tagged 0 stayed where the potentials put them, and those tagged 2 moved as one body. The undoped stacks' and crystalline oxides' values were calculated beforehand in the DFT code, with the same PAW files. A threshold shift is the vacuum step of a blank, which is the same stack with a layer of HfO₂, less this stack's.", "check_against_measurements": "This method missed its check: for six elements, differences between mean shifts were 0.32 V off, where 0.25 was allowed and predicting no change gives 0.44. That supports a large change's direction, and not its size. The other quantities are unchecked. Measured with Sr alone, in other stacks: the most negative of five caps of unknown dose (Kirsch et al., Applied Physics Letters, 2008), whose shifts were 0.25 to 0.6 V in size (Sivasubramani et al., VLSI Symposium 2007). No measured shift was compared for W.", "limits": "There is no silicon channel, gate metal or fixed charge, and the layer was put at the interface by hand. The potentials have no explicit long-range electrostatics. PET-MAD's energies favour large dipoles more than r²SCAN's do, so it probably exaggerates differences between layers. The slab's free faces can set its gap. The melt's height is fixed by an assumed volume for each oxide, which the added thickness mostly repeats.", "note": "This is one small glass. Its step scatters from glass to glass by 0.6 to 1.2 V, depending on the layer, so only the mean of many is a prediction. A state's shares are as the DFT code divides it among the atoms, and another division would give other shares.", "zero_of_the_shifts": "The blank only adds HfO₂ to HfO₂, which should shift nothing, yet its vacuum step lies 0.26 ± 0.05 V from that of the stack with no layer, for an unknown cause. So the zero of these shifts is unsure by about that much, and those from the blank were mostly more negative than the measured ones.", "threshold_shift_of_all_cells_V": {"mean": -0.501, "standard_error": 0.077, "cells": 128, "mean_from_the_stack_with_no_layer": -0.236}, "r2SCAN": {"vacuum_step_hafnia_less_silica_eV": -0.676, "slab_gap_eV": 2.938, "highest_filled_state_shares": {"O": 0.95, "Si": 0.0, "Hf": 0.05, "W": 0.0, "Sr": 0.0}, "lowest_empty_state_shares": {"O": 0.37, "Si": 0.0, "Hf": 0.02, "W": 0.6, "Sr": 0.0}, "threshold_shift_V": -0.469, "largest_force_left_eV_per_angstrom": 0.334, "dopants": {"Sr": {"effective_coordination_number": 4.72, "oxygen_bond_angstrom": 2.497, "share_of_its_oxygens_on_Si": 0.1, "share_of_its_oxygens_on_Hf": 0.3}, "W": {"effective_coordination_number": 4.16, "oxygen_bond_angstrom": 1.814, "share_of_its_oxygens_on_Si": 0.04, "share_of_its_oxygens_on_Hf": 0.39}}, "Si_O_Si_bridges": 47, "oxygens_on_one_Si": 2, "O_O_bonds": 0}, "structure_from_the_learned_potentials": {"cell_angstrom": [10.5, 10.5, 30.0], "elements": "O O O O O O O O O Si O O Si Si O Si Si Si O O O O O O O Si O O O O O Si O O O O O O O O O O Si Si Si O Si O O O Si O O O Si Si O O Si Si Si O Si O Si Si O O Si O Si Si O Hf O O Hf Hf Hf O O Hf Hf O O O O Hf O O O O Hf Hf Hf Hf Hf O O O O Hf Hf O O O Hf O Hf O O O Hf Hf O O Hf O O Hf O Hf O O O Hf Hf O O O O O O Hf O O O O O O O O O O W W W W O O O O O O O Sr O O O O Sr O O O O O O O O O W W", "tags": "0110111011010100010100100010011100100001110011011111110100010000010011112111221212211112112211111122211222221222112122222212122111112212221211111111111111111111111111111111", "positions_angstrom": [[2.528, 2.356, 7.616], [2.5, 8.285, 10.73], [9.542, 0.096, 10.44], [9.384, 2.866, 5.343], [2.521, 2.717, 12.119], [0.201, 4.105, 11.768], [9.862, 9.452, 12.741], [5.701, 1.542, 8.001], [4.082, 2.271, 10.019], [1.518, 7.443, 9.768], [9.777, 0.232, 5.613], [1.336, 5.97, 10.391], [1.121, 2.605, 8.39], [9.477, 0.397, 12.032], [4.651, 5.591, 5.073], [5.046, 5.304, 8.228], [5.757, 1.38, 6.388], [10.395, 9.73, 9.385], [10.267, 6.33, 7.429], [8.007, 1.033, 12.421], [6.161, 8.542, 7.731], [0.676, 4.146, 8.233], [5.116, 7.594, 12.615], [8.3, 8.687, 6.061], [2.06, 7.514, 8.214], [2.782, 2.344, 5.997], [3.157, 0.268, 11.306], [6.246, 7.569, 5.288], [6.214, 5.723, 7.196], [0.052, 8.168, 9.828], [1.486, 10.214, 9.278], [10.389, 5.508, 11.009], [2.756, 3.814, 5.31], [6.211, 10.37, 5.914], [6.641, 1.822, 10.364], [10.495, 1.789, 7.549], [9.468, 9.701, 8.067], [2.093, 6.323, 5.904], [4.251, 1.66, 5.775], [4.134, 9.408, 9.14], [1.088, 2.319, 9.981], [6.286, 8.268, 10.25], [6.706, 8.83, 6.234], [8.045, 3.649, 5.93], [2.857, 9.741, 10.092], [5.115, 1.904, 12.401], [3.29, 5.213, 5.892], [7.693, 8.172, 12.323], [0.114, 1.521, 12.332], [4.697, 6.672, 9.048], [3.723, 1.774, 11.52], [5.631, 4.056, 9.096], [5.932, 10.086, 11.979], [9.882, 6.676, 12.017], [1.117, 7.121, 6.943], [6.475, 1.083, 11.818], [1.428, 1.684, 5.349], [7.371, 4.934, 5.101], [9.78, 4.975, 8.195], [0.958, 2.676, 11.566], [6.162, 5.963, 5.59], [6.855, 2.518, 5.953], [9.676, 9.382, 6.497], [8.59, 4.231, 7.37], [10.389, 1.69, 5.917], [5.275, 8.218, 9.025], [3.717, 4.89, 7.422], [0.492, 8.458, 6.251], [6.165, 8.466, 11.853], [9.366, 5.269, 9.752], [5.538, 2.439, 9.327], [9.194, 7.958, 12.76], [3.578, 9.063, 24.927], [3.567, 4.286, 19.602], [0.152, 0.245, 21.252], [4.937, 3.818, 15.079], [1.829, 2.662, 24.496], [1.83, 7.911, 24.494], [0.256, 4.395, 19.491], [7.081, 6.622, 24.863], [3.576, 2.78, 21.071], [3.578, 5.247, 23.396], [5.33, 7.91, 24.495], [1.851, 8.494, 19.359], [8.812, 8.222, 19.266], [1.89, 5.665, 19.321], [7.093, 5.491, 21.238], [0.083, 10.497, 23.396], [1.505, 0.54, 19.059], [10.429, 2.815, 20.806], [0.077, 3.812, 24.92], [5.328, 9.377, 23.107], [1.793, 1.673, 20.753], [5.25, 1.632, 20.722], [5.415, 6.845, 20.817], [0.068, 9.424, 19.607], [6.98, 4.211, 19.292], [1.718, 0.206, 15.631], [0.08, 6.623, 24.863], [3.581, 1.372, 24.869], [1.83, 4.126, 23.105], [7.126, 9.426, 19.72], [3.76, 9.359, 19.46], [8.832, 9.381, 23.103], [1.832, 1.4, 22.915], [8.833, 6.652, 22.908], [8.829, 2.66, 24.489], [0.08, 9.064, 24.92], [8.754, 1.706, 20.845], [7.077, 3.811, 24.916], [5.326, 1.398, 22.909], [7.081, 1.371, 24.86], [8.816, 6.788, 20.777], [1.872, 7.002, 20.832], [5.329, 6.649, 22.911], [3.801, 7.74, 17.46], [5.328, 2.661, 24.49], [8.829, 4.129, 23.101], [8.835, 1.401, 22.907], [0.079, 5.246, 23.394], [1.832, 6.648, 22.911], [7.08, 10.495, 23.394], [0.056, 7.989, 21.067], [3.58, 3.814, 24.922], [5.528, 8.249, 19.212], [7.078, 5.246, 23.394], [3.58, 10.496, 23.4], [0.112, 5.515, 21.222], [5.066, 2.905, 19.009], [0.355, 1.978, 17.203], [3.594, 5.503, 21.27], [3.476, 0.238, 21.069], [1.832, 9.375, 23.103], [8.831, 7.913, 24.491], [7.095, 0.279, 21.302], [3.579, 6.621, 24.866], [0.08, 1.372, 24.866], [5.327, 4.128, 23.1], [5.444, 0.188, 19.373], [7.08, 9.062, 24.92], [8.786, 5.216, 19.346], [1.877, 3.138, 19.29], [5.376, 5.446, 19.37], [0.655, 3.495, 14.854], [2.078, 0.933, 17.133], [5.05, 3.122, 16.671], [7.879, 6.133, 14.902], [3.034, 6.332, 16.679], [8.738, 1.9, 15.988], [6.763, 7.002, 15.918], [7.003, 5.508, 13.547], [3.456, 10.295, 17.613], [3.667, 4.697, 17.427], [7.032, 2.804, 20.783], [8.558, 2.438, 18.652], [5.389, 9.339, 16.394], [0.07, 4.499, 17.436], [1.342, 6.603, 16.617], [7.431, 10.295, 17.449], [8.689, 4.662, 15.605], [4.542, 5.403, 13.147], [8.852, 0.228, 19.502], [9.108, 7.387, 14.32], [3.565, 6.397, 15.006], [3.141, 2.318, 16.773], [3.69, 7.991, 21.003], [5.581, 1.488, 16.35], [10.125, 10.091, 17.495], [6.557, 3.997, 17.273], [7.124, 8.019, 21.168], [8.86, 0.868, 17.546], [10.065, 3.377, 16.152]]}, "structure_after_r2SCAN": {"cell_angstrom": [10.5, 10.5, 30.0], "elements": "O O O O O O O O O Si O O Si Si O Si Si Si O O O O O O O Si O O O O O Si O O O O O O O O O O Si Si Si O Si O O O Si O O O Si Si O O Si Si Si O Si O Si Si O O Si O Si Si O Hf O O Hf Hf Hf O O Hf Hf O O O O Hf O O O O Hf Hf Hf Hf Hf O O O O Hf Hf O O O Hf O Hf O O O Hf Hf O O Hf O O Hf O Hf O O O Hf Hf O O O O O O Hf O O O O O O O O O O W W W W O O O O O O O Sr O O O O Sr O O O O O O O O O W W", "tags": "0110111011010100010100100010011100100001110011011111110100010000010011112111221212211112112211111122211222221222112122222212122111112212221211111111111111111111111111111111", "positions_angstrom": [[2.528, 2.356, 7.616], [2.483, 8.246, 10.746], [9.553, 0.086, 10.422], [9.384, 2.866, 5.343], [2.528, 2.643, 12.137], [0.237, 4.071, 11.772], [9.857, 9.416, 12.701], [5.701, 1.542, 8.001], [4.107, 2.243, 10.058], [1.509, 7.42, 9.766], [9.777, 0.232, 5.613], [1.319, 5.945, 10.368], [1.121, 2.605, 8.39], [9.489, 0.367, 12.016], [4.651, 5.591, 5.073], [5.046, 5.304, 8.228], [5.757, 1.38, 6.388], [10.408, 9.706, 9.382], [10.267, 6.33, 7.429], [8.022, 0.994, 12.416], [6.161, 8.542, 7.731], [0.676, 4.146, 8.233], [5.106, 7.539, 12.544], [8.3, 8.687, 6.061], [2.06, 7.514, 8.214], [2.782, 2.344, 5.997], [3.162, 0.219, 11.328], [6.246, 7.569, 5.288], [6.214, 5.723, 7.196], [0.042, 8.144, 9.823], [1.508, 10.169, 9.282], [10.396, 5.472, 11.017], [2.756, 3.814, 5.31], [6.211, 10.37, 5.914], [6.659, 1.82, 10.366], [10.495, 1.789, 7.549], [9.468, 9.701, 8.067], [2.093, 6.323, 5.904], [4.251, 1.66, 5.775], [4.192, 9.37, 9.222], [1.104, 2.297, 9.973], [6.399, 8.141, 10.233], [6.706, 8.83, 6.234], [8.045, 3.649, 5.93], [2.873, 9.693, 10.12], [5.14, 1.78, 12.424], [3.29, 5.213, 5.892], [7.698, 8.037, 12.436], [0.126, 1.487, 12.325], [4.691, 6.669, 9.034], [3.743, 1.717, 11.548], [5.627, 4.041, 9.076], [6.016, 9.996, 11.877], [9.898, 6.622, 12.054], [1.117, 7.121, 6.943], [6.501, 1.015, 11.786], [1.428, 1.684, 5.349], [7.371, 4.934, 5.101], [9.78, 4.975, 8.195], [0.981, 2.636, 11.562], [6.162, 5.963, 5.59], [6.855, 2.518, 5.953], [9.676, 9.382, 6.497], [8.59, 4.231, 7.37], [10.389, 1.69, 5.917], [5.326, 8.184, 9.052], [3.717, 4.89, 7.422], [0.492, 8.458, 6.251], [6.222, 8.368, 11.831], [9.366, 5.236, 9.759], [5.544, 2.43, 9.336], [9.229, 7.908, 12.811], [3.882, 9.231, 25.485], [3.869, 4.465, 20.159], [0.421, 0.43, 21.816], [5.094, 3.995, 15.621], [2.133, 2.831, 25.055], [2.133, 8.08, 25.052], [0.557, 4.576, 20.03], [7.384, 6.79, 25.421], [3.885, 2.959, 21.616], [3.882, 5.416, 23.954], [5.633, 8.079, 25.053], [2.136, 8.72, 19.982], [9.111, 8.403, 19.838], [2.185, 5.864, 19.856], [7.41, 5.655, 21.789], [0.386, 10.666, 23.954], [1.705, 0.764, 19.628], [10.723, 2.999, 21.353], [0.38, 3.981, 25.478], [5.632, 9.546, 23.665], [2.081, 1.859, 21.318], [5.543, 1.798, 21.264], [5.731, 7.001, 21.382], [0.35, 9.618, 20.18], [7.297, 4.376, 19.825], [2.069, 0.44, 16.221], [0.384, 6.792, 25.421], [3.884, 1.541, 25.427], [2.133, 4.295, 23.663], [7.444, 9.58, 20.317], [4.083, 9.498, 20.03], [9.135, 9.55, 23.661], [2.135, 1.568, 23.473], [9.136, 6.821, 23.467], [9.133, 2.829, 25.048], [0.384, 9.233, 25.479], [9.048, 1.889, 21.409], [7.38, 3.98, 25.474], [5.63, 1.567, 23.467], [7.384, 1.54, 25.418], [9.124, 6.958, 21.34], [2.164, 7.184, 21.395], [5.633, 6.818, 23.469], [3.995, 8.014, 18.246], [5.631, 2.83, 25.048], [9.132, 4.298, 23.66], [9.138, 1.57, 23.465], [0.382, 5.415, 23.953], [2.135, 6.817, 23.47], [7.383, 10.663, 23.952], [0.343, 8.171, 21.637], [3.883, 3.982, 25.48], [5.876, 8.395, 19.791], [7.382, 5.415, 23.953], [3.883, 10.664, 23.958], [0.418, 5.689, 21.768], [5.351, 3.066, 19.529], [0.592, 2.182, 17.73], [3.889, 5.669, 21.819], [3.77, 0.416, 21.61], [2.136, 9.544, 23.661], [9.134, 8.082, 25.049], [7.409, 0.457, 21.862], [3.883, 6.79, 25.425], [0.383, 1.54, 25.424], [5.63, 4.296, 23.658], [5.763, 0.337, 19.918], [7.383, 9.231, 25.478], [9.091, 5.408, 19.887], [2.18, 3.32, 19.837], [5.689, 5.604, 19.934], [0.886, 3.699, 15.353], [2.345, 1.178, 17.733], [5.313, 3.32, 17.221], [8.156, 6.433, 15.402], [3.493, 6.612, 17.27], [8.988, 2.199, 16.53], [7.317, 7.483, 16.514], [7.009, 5.789, 14.281], [3.712, 10.567, 18.262], [4.022, 4.953, 17.98], [7.314, 2.977, 21.325], [8.852, 2.672, 19.214], [5.654, 9.603, 16.998], [0.402, 4.705, 17.959], [1.829, 6.706, 16.866], [7.733, 10.588, 17.905], [9.015, 5.0, 16.121], [4.628, 5.652, 13.774], [9.126, 0.436, 20.022], [9.314, 7.481, 14.413], [4.356, 6.914, 15.753], [3.405, 2.575, 17.382], [4.004, 8.151, 21.566], [5.82, 1.686, 16.874], [10.39, 10.279, 18.033], [6.831, 4.2, 17.788], [7.437, 8.191, 21.76], [9.173, 1.104, 18.082], [10.318, 3.626, 16.673]]}, "run_times": ["melt and quench of 2 cells with the learned potential PET-MAD, 64 runs (172 atoms): 2,326 to 5,954 s each on 4 vCPUs (AMD EPYC, Intel Xeon).", "r²SCAN relaxation, 128 runs (172 atoms): 147 to 1,812 s each on 16 vCPUs (AMD EPYC, Intel Xeon).", "HSE06 single point, 4 runs (172 atoms): 486 to 867 s each on 16 vCPUs (AMD EPYC, Intel Xeon)."]}